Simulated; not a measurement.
{"formula": "MnB", "space_group": "Pnma", "property": "pair of antisites", "of": {"defect": "B and Mn on each other's sites", "ends_as": "another defect, in which an exchanged atom lies far from the site that it was given", "charge": 0}, "method": {"name": "r²SCAN supercell, relaxed in a fixed cell", "program": "dft", "known_error": "It wasn't checked against measurement; in seven tests a larger cell changed it by up to 0.34 eV, and may change it by more where the two atoms aren't neighbours or leave their sites."}, "notes": ["Those differ slightly, which adds to the error of any difference between the runs, and can by itself fail a check.", "Two nearby atoms of unlike elements, from among B and Mn, were exchanged in a ferromagnetic supercell of 96 atoms that repeats every 9.9 Å, and all atoms were relaxed in the fixed cell.", "The remaining notes are on the crystal's structure and ground state.", "r²SCAN can give a metal moments that are too large, or that the real one lacks, and can choose the wrong order."], "structure": {"cell": {"a": 5.482, "b": 2.957, "c": 4.107}, "sites": [["Mn", "4c", 0.1748, 0.25, 0.1225], ["B", "4c", 0.0339, 0.25, 0.6161]], "relaxed_in": "r²SCAN", "starting_structure": "a measured one from the Crystallography Open Database"}, "values": {"energy_to_exchange_two_nearby_atoms_eV": 7.79}, "ground_state": {"method": "r²SCAN", "program": "dft", "energy_above_hull_meV_per_atom": 0, "magnetic_order": "ferromagnetic"}, "notes_on_the_results": {"notes": ["The cheapest pair that stays exchanged is B–Mn (3.56 Å), whose exchange takes 7.79 eV.", "The exchanged B ends 1.0 Å from the site that it was given, so the energy is that of what the swap turns into, and not of a plain pair of antisites. The distances that shorten by 0.4 Å or more, to under 3.6 Å, are 2 B–Mn from 2.62 to 2.06 Å, 1 B–Mn from 2.93 to 2.10 Å, 2 B–Mn from 3.93 to 3.46 Å, 2 B–Mn from 4.17 to 3.59 Å, 1 B–B from 3.65 to 2.81 Å and 2 B–B from 4.16 to 3.30 Å. One B atom moves by 1.0 Å.", "The exchanged atoms' moments: Mn −2.3 μB, against +2.1 on its own site. Each is counted in a sphere whose size follows the atom's shortest bond, so part of a change can come from that. It changes the crystal's net moment by −7.61 μB.", "A learned potential (PET-OMat) gave DFT its first guesses, and found no other low minimum by pushing the atoms around this pair, leaving aside any in which it goes back. Also relaxed: B–Mn (3.67 Å), 0.04 eV higher; B–Mn (3.65 Å) from its first guess, 0.07 eV higher; B–Mn (3.70 Å) from a pushed guess, 0.13 eV higher; B–Mn (3.69 Å) from its first guess, 0.19 eV higher; B–Mn (3.65 Å) from a pushed guess, 0.25 eV higher; B–Mn (3.70 Å) from its first guess, 0.32 eV higher; B–Mn (3.69 Å) from a pushed guess, 0.36 eV higher. B–Mn (2.20 Å), B–Mn (2.16 Å), B–Mn (2.22 Å) and B–Mn (2.17 Å) don't count, since on relaxing one of the two atoms goes back to its own site."]}, "run_times": {"this_property": ["The learned potential PET-OMat, relaxations of a supercell with an antisite pair, 2 runs (96 atoms): 36 s (4 defect positions) and 61 s (5 defect positions) on 16 vCPUs.", "r²SCAN relaxation in a fixed cell, with its SCF unconverged, 3 runs (96 atoms, 3×3×3 k-mesh, spin-polarised): 30 to 57 min each on 16 vCPUs, summing to 2.1 h.", "r²SCAN relaxation in a fixed cell, out of memory (96 atoms, 3×3×3 k-mesh, spin-polarised): 3 s on 32 vCPUs (AMD EPYC).", "r²SCAN relaxation in a fixed cell, 8 runs (96 atoms, 3×3×3 k-mesh, spin-polarised): from 68 min (6 steps) to 2.7 h (13 steps) on 16 vCPUs, summing to 12 h.", "r²SCAN relaxation in a fixed cell, 2 runs (96 atoms, 3×3×3 k-mesh, spin-polarised): 2.0 h (9 steps) and 3.4 h (7 steps) on 32 vCPUs.", "r²SCAN single point, 14 runs (spin-polarised): from 12 s (8 atoms, 2,304 k-points) to 17 min (96 atoms, 192 k-points) on 16 vCPUs, summing to 55 min.", "r²SCAN single point (8 atoms, 324 k-points, spin-polarised): 10 s on 4 vCPUs (AMD EPYC).", "r²SCAN single point, 3 runs (96 atoms, 192 k-points, spin-polarised): 6.4 to 11 min each on 32 vCPUs (AMD EPYC), summing to 27 min.", "r²SCAN relaxation in a fixed cell, 5 runs (96 atoms, 3×3×3 k-mesh, spin-polarised): from 3.4 min (4 steps) to 12 min (16 steps) on 16 vCPUs (AMD EPYC), summing to 30 min.", "r²SCAN single point, with its SCF unconverged (96 atoms, 3×3×3 k-mesh, spin-polarised): 25 min on 16 vCPUs (AMD EPYC).", "r²SCAN single point (96 atoms, 3×3×3 k-mesh, spin-polarised): 22 min on 32 vCPUs (Intel Xeon).", "Together these used 452 vCPU-hours.", "Its runs, timed or not, include those on the perfect crystal."]}}